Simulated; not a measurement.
{"formula": "Y3Au2In", "space_group": "P4/mmm", "property": "Bader charges", "method": {"name": "r²SCAN, with Bader's analysis of the density", "program": "our DFT code", "known_error": "In our tests on over 100 crystals, our DFT code's and VASP's mean charges of an element differed by 0.01 e in the median, and by about 0.3 e at most, in perchlorates, where our DFT code's match a calculation with all the electrons."}, "notes": ["Sites are numbered by element in the order of the structure's list, and are given only where an element's atoms differ by 0.05 e or more.", "A Bader charge is not an oxidation state: in a salt it's usually smaller, and in an alloy it also counts how the atoms share the space.", "Our own script averages the atoms' charges, and gives any maximum of the density on a bond between two like atoms of a non-metal or metalloid to those atoms.", "Electrons between the atoms, as in an electride, count as an atom's unless the density has a maximum there.", "The values leave out spin–orbit coupling."], "structure": {"cell": {"a": 3.608, "c": 11.165}, "sites": [["Y", "1a", 0, 0, 0], ["Y", "2g", 0, 0, 0.3176], ["Au", "2h", 0.5, 0.5, 0.1634], ["In", "1d", 0.5, 0.5, 0.5]], "relaxed_in": "r²SCAN", "starting_structure": "a calculated one from the Alexandria database"}, "values": {"mean_charges_e": {"Y": 1.65, "Au": -1.8, "In": -1.35}, "charges_of_unlike_sites_e": {"Y1": 1.74, "Y2": 1.61}, "mean_basin_volumes_Å3": {"Y": 16.4, "Au": 31.2, "In": 33.6}}, "ground_state": {"method": "r²SCAN", "program": "our DFT code", "energy_above_hull_meV_per_atom": 33, "magnetic_order": "none"}, "run_times": {"this_property": ["Our DFT code, r²SCAN single point with Bader charges (6 atoms, 588 k-points): 14 s on 4 vCPUs (AMD EPYC)."]}}